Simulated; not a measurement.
{"what": "The passage of one Sn atom through graphene with no defect.", "series": ["Metals through graphene with no defect (the metal changes)", "Sn through openings in graphene (the opening changes)", "Sn through sheets with no defect (the sheet changes)"], "method": "Plane-wave PAW DFT in our DFT code, with a smooth cutoff about 390 eV, Gaussian smearing of 0.05 eV, a dipole correction and a search for lower electronic states at each minimum and top. Structures, and every value that names no other method, are from r²SCAN+rVV10 on a shifted 2×2 k-mesh, at its own lattice constant. The values of HSE06+rVV10, rev-vdW-DF2, RPBE are single points at those structures, and not their own minima or saddles. HSE06's rVV10 has our DFT code's own fitted damping. RPBE has no dispersion. Each value under energies includes the change that r²SCAN+rVV10 gave on a shifted 4×4 k-mesh. The periodic cell is neutral, with one guest, and the sheet free-standing, with no substrate, metal film or field. Energies are static, with no zero-point or thermal terms, and with collinear spin and no spin–orbit coupling.", "search": "The learned potential PET-MAD-S 1.6 proposed the structures: it dropped the atom on up to ten spots of each face (or of one, where they're alike) and put it at 16 random places in the sheet, all within 2.3 Å of the cell's middle, and relaxed 6 ways through, of which 1 had its minima relaxed in DFT. The minima and tops given here were then relaxed in r²SCAN+rVV10, with every atom free and the cell fixed, the tops by a climbing elastic band. The atom was also dropped on any of the usual sites that those lacked in r²SCAN+rVV10 itself. The path is the lowest over all those hops, which may be joined through copies by symmetry. Hops that looked far lower than the highest weren't climbed. No path was tried on which the atom stays behind in place of one of the sheet's, so a lower route may exist.", "lab_check": "The barriers are unchecked, as we found no measured one for a metal's passage through a known opening. Against related measurements, mostly on supported sheets or bulk crystals, r²SCAN+rVV10 missed two of our marks. Taking a top under the free atom's energy plus 0.3 eV as passable, it gave 4 of 5 reported outcomes (3 of them inferred with DFT's help), but not the only one that was blocked, Au at bilayer silica. For K on graphene it gave a binding 46% (0.46 eV) stronger, and a height just over 7% lower, than those on graphite, against marks of 25% and 7%. It met our marks on 6 bond lengths in graphene's holes (1.2% off on average; 4 are EXAFS fits of N-doped carbon powders) and on adatoms' sites and magnetism (5 of 6 right, but not Co's site).", "known_errors": "The search can miss a lower path or minimum. A second one, with other random starts and twice the effort, moved 5 of 58 random cases' barriers by over 0.1 eV: one down by 0.4 eV (53%), and four up by 8 to 14%. Another learned potential led DFT to a barrier over 0.1 eV lower in 2 of 27 (by 4 to 5%), and to such a deeper minimum in 1 of 28 (by 7% of its binding). Cells about twice as large moved 10 barriers by 0.05 eV on average (1.5% of their mean, but 45% of the smallest), and their binding energies by up to 7%, though the cases that depend most on the k-mesh weren't among them. In 4 cases VASP, on the same structures, differed by up to 0.02 eV in the barrier (at most 8%) and up to 0.13 eV in the binding energy (29% of that one).", "definitions": "A minimum counts if the guest has pulled none of the sheet's atoms from its place, or else only where no other was found. A landing is the lowest such one that an atom dropped from that side relaxed into, which can lie within the sheet, or at which the proposed paths stopped at over 0.5 Å from the middle on that side, if the way from there has the same top. A barrier is the path's top over that landing, so it leaves out the energy to get away again afterwards. The binding energy is the free atom's and the empty sheet's, less that of the deepest minimum that counts, which needn't lie on the path. A height is over the sheet's middle plane, as that lies about the atom. The solid metal is β-Sn.", "empty_sheet": {"cell": "C72", "unstrained_lattice_constant_A": 2.455, "faces_are_alike": true, "widest_straight_channel_radius_to_the_nuclei_A": 1.42, "buckling_A": 0.02, "cell_moment_muB": {"r²SCAN+rVV10": 0.0, "HSE06+rVV10": 0.0, "rev-vdW-DF2": 0.0, "RPBE": 0.0}, "work_function_of_the_upper_face_eV": 4.26}, "free_atom_moment_muB": {"r²SCAN+rVV10": 2.0, "HSE06+rVV10": 2.0, "rev-vdW-DF2": 2.0, "RPBE": 2.0}, "energies": {"barrier_from_above_eV": {"r²SCAN+rVV10": 10.75, "HSE06+rVV10": 11.06, "rev-vdW-DF2": 10.52, "RPBE": 10.35}, "binding_energy_eV": {"r²SCAN+rVV10": 0.46, "HSE06+rVV10": 0.46, "rev-vdW-DF2": 0.47, "RPBE": -0.03}, "top_over_the_free_atom_eV": {"r²SCAN+rVV10": 10.29, "HSE06+rVV10": 10.61, "rev-vdW-DF2": 10.05, "RPBE": 10.38}, "deepest_minimum_over_the_solid_metal_eV": {"r²SCAN+rVV10": 2.93}, "top_over_the_solid_metal_eV": {"r²SCAN+rVV10": 13.68}}, "agreement": {"barrier_from_above": "The 4 functionals span 0.71 eV (7% of r²SCAN+rVV10's value), and agree on the sign.", "binding_energy": "The 4 functionals span 0.50 eV (109% of r²SCAN+rVV10's value), and differ in sign.", "top_over_the_free_atom": "The 4 functionals span 0.56 eV (5% of r²SCAN+rVV10's value), and agree on the sign."}, "rates": {"about": "log₁₀ of the passages a second of an atom at the upper landing, by Arrhenius's law with an assumed, and not calculated, attempt frequency of 10¹³ per second. It leaves out getting away on the far side, and the atom's leaving by easier ways.", "at_100_C": {"r²SCAN+rVV10": -132.2, "HSE06+rVV10": -136.4, "rev-vdW-DF2": -129.1, "RPBE": -126.8, "spread_in_decades": 9.6}, "at_400_C": {"r²SCAN+rVV10": -67.5, "HSE06+rVV10": -69.8, "rev-vdW-DF2": -65.8, "RPBE": -64.5, "spread_in_decades": 5.3}}, "landing_from_above": {"height_A": 2.81, "nearest_neighbours_A": {"C": [2.79]}, "guest_hirshfeld_moment_muB": 1.65, "guest_bader_charge_e": 0.09, "largest_move_of_a_sheet_atom_A": 0.06, "cell_moment_muB": {"r²SCAN+rVV10": 2.0, "HSE06+rVV10": 2.0, "rev-vdW-DF2": 2.0, "RPBE": 2.0}, "work_function_of_the_upper_face_eV": 4.07}, "top_of_the_path": {"height_A": -0.33, "nearest_neighbours_A": {"C": [2.0, 2.0, 2.14, 2.14]}, "guest_hirshfeld_moment_muB": 0.21, "guest_bader_charge_e": 1.6, "sheet_bonds_opened": ["C–C from 1.42 to 3.48 Å", "C–C from 1.42 to 3.48 Å"], "largest_move_of_a_sheet_atom_A": 2.53, "cell_moment_muB": {"r²SCAN+rVV10": 2.0, "HSE06+rVV10": 2.0, "rev-vdW-DF2": 1.96, "RPBE": 1.99}, "work_function_of_the_upper_face_eV": 4.27, "energy_of_bending_the_sheet_alone_eV": 14.53}, "path": {"about": "From above to below, in r²SCAN+rVV10, without the finer mesh. Energies count from the landing from above, and the images' include the smearing's entropy.", "steps": [{"minimum_eV": 0.0, "height_A": 2.81, "nearest_neighbours_A": {"C": [2.79]}}, {"hop": "climbed", "top_eV": 10.76, "images_height_A": [2.81, 2.72, 1.92, 1.62, -0.33, -1.8, -2.38, -2.88, -2.81], "images_eV": [0.0, 0.36, 3.93, 7.95, 10.76, 8.93, 2.61, 0.23, 0.0], "images_cell_moment_muB": [2.0, 2.0, 0.0, 0.0, 2.0, 0.0, 0.0, 2.0, 2.0]}, {"minimum_eV": 0.0, "height_A": -2.81, "nearest_neighbours_A": {"C": [2.79]}}]}, "structures": {"about": "Cartesian positions in Å, from r²SCAN+rVV10, of the guest and of 24 of the sheet's atoms about its way.", "cell": [[14.728, 0.0, 0.0], [-7.364, 12.755, 0.0], [0.0, 0.0, 14.0]], "empty": ["C 0.00 1.42 0.00", "C 1.23 0.71 0.01", "C -1.23 3.54 0.00", "C 0.00 2.83 0.00", "C 2.45 -2.83 0.00", "C 1.23 -0.71 0.01", "C 2.45 -1.42 0.01", "C 2.45 1.42 0.01", "C 3.68 0.71 0.01", "C 1.23 3.54 0.00", "C 2.45 2.83 0.01", "C 3.68 -0.71 0.01", "C -3.68 0.71 0.00", "C -2.45 -2.83 0.00", "C -1.23 -3.54 0.00", "C -3.68 -0.71 0.00", "C -2.45 -1.42 0.00", "C -2.45 1.42 0.00", "C -1.23 0.71 0.00", "C -2.45 2.83 -0.01", "C 0.00 -2.83 0.01", "C 1.23 -3.54 0.00", "C -1.23 -0.71 0.00", "C 0.00 -1.42 0.01"], "landing_from_above": ["Sn 0.00 -1.42 2.85", "C 0.00 1.42 0.01", "C 1.23 0.71 0.02", "C -1.23 3.54 -0.01", "C 0.00 2.84 0.00", "C 2.46 -2.84 0.01", "C 1.23 -0.71 0.05", "C 2.46 -1.42 0.02", "C 2.46 1.42 0.01", "C 3.68 0.71 0.01", "C 1.23 3.54 -0.01", "C 2.46 2.84 0.00", "C 3.68 -0.71 0.01", "C -3.68 0.71 0.00", "C -2.46 -2.84 0.00", "C -1.23 -3.55 0.01", "C -3.68 -0.71 0.00", "C -2.46 -1.42 0.01", "C -2.46 1.42 0.00", "C -1.23 0.71 0.01", "C -2.46 2.84 -0.01", "C 0.00 -2.84 0.04", "C 1.23 -3.55 0.02", "C -1.23 -0.71 0.04", "C 0.00 -1.42 0.06"], "top_of_the_path": ["Sn -0.40 -0.70 -0.93", "C 0.04 1.54 0.37", "C 1.31 0.81 0.37", "C -1.22 3.60 0.37", "C 0.03 2.93 0.52", "C 2.42 -2.78 -0.39", "C 1.36 -0.54 -0.01", "C 2.49 -1.34 -0.13", "C 2.52 1.49 0.52", "C 3.73 0.75 0.36", "C 1.26 3.62 0.63", "C 2.50 2.90 0.63", "C 3.72 -0.67 0.13", "C -3.62 0.71 -0.39", "C -2.54 -2.98 -0.56", "C -1.31 -3.69 -0.56", "C -3.68 -0.73 -0.64", "C -2.63 -1.66 -1.13", "C -2.41 1.48 -0.13", "C -1.15 0.91 -0.01", "C -2.43 2.89 0.13", "C -0.12 -3.11 -1.13", "C 1.21 -3.55 -0.64", "C -1.76 -1.64 -2.29", "C -0.54 -2.34 -2.29"]}, "run_times": ["relaxation with r²SCAN+rVV10 in our DFT code (2 atoms): 4 s on 8 vCPUs (AMD EPYC).", "starting structures, relaxed by the learned potential PET-MAD-S 1.6 (72 atoms): 62 s on 4 vCPUs (AMD EPYC).", "r²SCAN+rVV10 relaxations in our DFT code, with searches for lower electronic states, 9 runs (72 to 73 atoms): 69 to 269 s each on 16 vCPUs (AMD EPYC).", "a search for resting places and paths, by the learned potential PET-MAD-S 1.6 (73 atoms): 1,044 s on 8 vCPUs (AMD EPYC).", "r²SCAN+rVV10 climbing elastic band in our DFT code, with a search for lower electronic states at its top (73 atoms): 833 s on 16 vCPUs (AMD EPYC).", "single points in our DFT code, with searches for lower electronic states, by r²SCAN+rVV10, rev-vdW-DF2, RPBE, 4 runs (1 to 73 atoms): 168 to 493 s each on 16 vCPUs (AMD EPYC).", "HSE06+rVV10 single point in our DFT code, started from r²SCAN+rVV10's, with searches for lower electronic states, 2 runs (73 atoms): 31 s each on one H200.", "single points in our DFT code, with searches for lower electronic states, by r²SCAN+rVV10 (72 atoms): 127 s on 16 vCPUs (AMD EPYC).", "HSE06+rVV10 single point in our DFT code, started from r²SCAN+rVV10's, with searches for lower electronic states, 2 runs (1 to 72 atoms): 22 to 30 s each on one H100.", "r²SCAN+rVV10 relaxation of the solid metal in our DFT code (2 atoms): 16 s on 8 vCPUs (AMD EPYC)."]}